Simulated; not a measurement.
{"formula": "SmScO3", "space_group": "Pnma", "property": "the band gap in the modified Becke–Johnson potential, a semilocal stand-in for a hybrid", "method": {"name": "the mBJ potential, starting from the crystal as relaxed in r²SCAN", "program": "VASP 6.6.1", "run_in": "mBJ", "in_general": "Tran and Blaha's potential (2009) is made for gaps. It is self-consistent on the ground state's structure and magnetic order, without spin–orbit coupling. In our tests against measured gaps, it erred by 0.2 eV without bias for 29 common s–p semiconductors, where r²SCAN was 0.55 too low. mBJ averaged 0.7 too low for wide-gap insulators, 0.4 for empty d shells and 1.3 for copper(I). Open d shells can be far off. VASP gives the potential and its levels, and our own scripts find the band edges.", "caveats": ["The authors of mBJ fitted its two parameters to the measured band gaps of 23 solids, and this crystal may have been among them.", "Our PAW files hold the 4f electrons of Sm in the core, as those of a trivalent ion, so its 4f moments and levels are left out unless a method treats that shell by name."]}, "structure": {"cell": {"a": 5.774, "b": 7.966, "c": 5.513}, "sites": [["Sm", "4c", 0.0603, 0.25, 0.4825], ["Sc", "4a", 0, 0, 0], ["O", "4c", 0.4542, 0.25, 0.6167], ["O", "8d", 0.1971, 0.5612, 0.6952]], "relaxed_in": "r²SCAN", "starting_structure": "a measured one from the Crystallography Open Database"}, "values": {"band_gap_in_mBJ_in_eV": 5.42, "excess_of_the_least_direct_gap_over_the_band_gap_in_mBJ_in_eV": 0}, "notes_on_the_results": {"notes": ["Band gap in mBJ, by VASP, on the structure that r²SCAN gave: 5.42 eV, direct, at Γ.", "The potential's strength c, which follows from the cell's mean of |∇ρ|/ρ, is 1.40. Becke and Johnson's own potential has c = 1.", "Band gap in r²SCAN itself, by our DFT code in the ground state: 4.99 eV, direct, at Γ."]}, "run_times": {"this_calculation": ["VASP, mBJ ground state and band-edge search (20 atoms, 36 k-points): 8.4 min on 16 vCPUs (AMD EPYC)."]}}